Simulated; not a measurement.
{"formula": "UPt", "space_group": "Cmcm", "property": "magnetic ground state among collinear orders", "method": {"name": "r²SCAN", "program": "dft", "known_error": "On compounds of Ce, Yb and the actinides in our tests, it told rightly whether a magnet has a net moment or is an antiferromagnet in 29 of 41, and gave moments to 30 of 43 that have no magnetic order. Its competing phases and elements may have used any of our builds. Put on one zero, their energies agreed within 0.13 meV per atom in nine of ten, but about one magnetic run in fifty ended in another state."}, "notes": ["The moments are spins alone, and a site's is that within a sphere whose radius is about 0.4 of its atom's shortest bond.", "The values with spin–orbit coupling rest on a further run, with no atom moved and the spins started along c. All the others leave it out. A small change in an actinide's spin doesn't show that the coupling matters little.", "A partly filled 5f shell has several states in r²SCAN, and a calculation can end in one that is up to 0.1 eV per atom above the lowest, with another gap and another ranking of the magnetic orders. In our tests, r²SCAN's volumes for metals with moments on uranium ran from 4% too small to 7% too large. An order of the 5f electrons can distort a crystal far more here than it really does: in our tests it strained a cubic one by 3.5%.", "The moments on uranium are the spins alone, without the orbital moment, which opposes the spin and is usually as large or larger. The real moments on uranium, and their order, may be quite different, and in many such metals they vanish.", "DFT can miss strong correlation in the 5f bands of uranium, so the real states at the Fermi level may be quite different.", "r²SCAN can give a metal moments that are too large, or that the real one lacks, and can choose the wrong order."], "caution": "Some of these results are doubtful; see the notes after them.", "values": {"magnetic_order": "antiferromagnetic", "kind_of_order_is_decided_in_this_method": true, "net_moment_μB_per_formula_unit": 0.0, "site_moments_μB": {"U": [2.29, -2.29], "Pt": [0.04, -0.04]}, "with_spin_orbit": {"sizes_of_spin_moments_μB": {"U": 2.08}}, "without_it_on_the_same_k_points": {"sizes_of_spin_moments_μB": {"U": 2.29}}, "list_of_orders": [{"order": "the ground state's order (spins opposed in none of the U–U pairs at 3.57 Å and all at 3.85 Å)", "energy_meV_per_magnetic_atom": -6.0}, {"order": "parallel spins", "energy_meV_per_magnetic_atom": 0}, {"order": "spins opposed in 1/4 of the U–U pairs at 3.57 Å and half at 3.85 Å", "energy_meV_per_magnetic_atom": 0.6}, {"order": "spins opposed in half of the U–U pairs at 3.57 Å and half at 3.85 Å", "energy_meV_per_magnetic_atom": 4.4}, {"order": "spins opposed in all of the U–U pairs at 3.57 Å and all at 3.85 Å", "energy_meV_per_magnetic_atom": 41}]}, "measured": ["Measured: saturation moment per atom 0.1 μB (CrB type, approximate, magnetization).", "Measured: saturation moment per atom 0.113 μB (CrB type)."], "structure": {"cell": {"a": 3.941, "b": 10.724, "c": 4.334}, "sites": [["U", "4c", 0, 0.1339, 0.25], ["Pt", "4c", 0, 0.4037, 0.25]], "relaxed_in": "r²SCAN", "starting_structure": "a calculated one from the Materials Project"}, "ground_state": {"method": "r²SCAN", "program": "dft", "energy_above_hull_meV_per_atom": 0}, "notes_on_the_results": {"notes": ["By their coarse meshes of k-points, the list's energies can be several meV off.", "The crystal's relaxation began in space group P2_1 with 16 atoms in the primitive cell, and ended within 0.03 Å of the higher symmetry of space group Cmcm.", "Spins are parallel out to 3.60 Å, and opposed in all of the U–U pairs at 3.84 Å and in none at 3.94 Å. The spins form alternating (100) layers, 2.0 Å apart.", "This is the lowest state found from 24 collinear starts. The list's distances and energies, per U, are from rougher runs with fewer k-points, on the structure relaxed from parallel spins. With the two compared states relaxed and with the full k-points, this state lies 13.3 meV per U below parallel spins. The list leaves out further states, from +6.1 up."]}}